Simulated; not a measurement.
{"formula": "Lu2Si2O7", "space_group": "P4_32_12", "property": "quasiparticle band gap", "method": {"name": "G₀W₀ from r²SCAN with the DFT code's correction for the incomplete basis and the self-energy's off-diagonal terms, without phonons or spin–orbit coupling, but for the values that name the coupling", "program": "The DFT code, with the basis correction and the off-diagonal terms from", "known_error": "In our tests on 3 compounds of Lu, G₀W₀ from r²SCAN with the basis correction and the self-energy's diagonal alone was 0.5 eV (8%) wider than the one measured band gap, of 5.79 eV. It lay from 0 to 0.12 eV below the 2 measured optical gaps, which excitons can lower, and differed from them by 4% in the median. Spin–orbit coupling was included in 2 of those tests. This record also has the off-diagonal terms, which usually narrow the gaps of Lu's oxides. With them and with spin–orbit coupling, in one compound of Lu, G₀W₀ from r²SCAN was 0.1 eV (1%) wider than the one measured band gap, of 5.79 eV."}, "notes": ["For the gap with spin–orbit coupling, each band edge is moved as the coupling moves it in r²SCAN.", "r²SCAN puts lutetium's filled 4f level too high, so the change that the coupling makes there may be far too large.", "Excitons absorb light below this gap: by some tens of meV in a covalent semiconductor, by up to several tenths of an eV in an oxide, and by 1 to 4 eV where molecular ions or separate groups, such as NO₂⁻ or VO₄³⁻, hold them.", "Coordinates of k are in the reciprocal axes of the conventional cell.", "The remaining notes are on the crystal's structure and ground state.", "A real form can lie above another if it is made at high pressure or temperature. DFT can also misrank two forms, as r²SCAN puts rutile above anatase, and hcp Co above bcc."], "caution": "Some of these results are doubtful; see the notes after them.", "values": {"band_gap_eV": 8.03, "gap_type": "indirect", "valence_top_at": "X", "conduction_bottom_at": "Γ", "least_direct_gap_eV": 8.22, "least_direct_gap_at": "Γ", "numerical_error_eV": 0.25, "quasiparticle_weight_at_valence_top": 0.8, "quasiparticle_weight_at_conduction_bottom": 0.86, "gap_between_the_same_states_in_r²SCAN_eV": 5.88, "gap_between_the_same_states_with_bare_exchange_eV": null, "band_gap_with_spin_orbit_eV": 7.93, "least_direct_gap_with_spin_orbit_eV": 8.09}, "measured": ["Measured on Lu2Si2O7 (C2/m): optical gap 7.15 eV (10 K, exciton peak in synchrotron VUV luminescence excitation)."], "structure": {"cell": {"a": 6.556, "c": 11.953}, "sites": [["Lu", "8b", 0.1247, 0.3523, 0.3841], ["Si", "8b", 0.0987, 0.1528, 0.8721], ["O", "4a", 0.185, 0.185, 0], ["O", "8b", 0.0286, 0.0684, 0.6248], ["O", "8b", 0.0535, 0.6649, 0.3238], ["O", "8b", 0.1385, 0.3058, 0.2017]], "relaxed_in": "r²SCAN", "starting_structure": "a measured one from the Crystallography Open Database"}, "ground_state": {"method": "r²SCAN", "program": "dft", "energy_above_hull_meV_per_atom": 9, "band_gap_eV": 5.88, "magnetic_order": "none"}, "notes_on_the_results": {"notes": ["In r²SCAN the valence-band top is at a point near k = (0.29, 0.19, 0), where G₀W₀'s band is too near its own top to tell which is higher.", "On 18 k-points, with the screening and the empty bands cut off at 100 eV, G₀W₀'s gap is an unconverged 7.78 eV between the two states that form the edges with the basis correction, but before the bands mix. Extrapolating the mesh, from 8 and 18 points, changes that by −0.05 eV. The DFT code's own correction for the incomplete basis, taken from two further runs on that finer mesh, one without it and one with it and with the program's own choice of bands and screening cutoff, changes it by +0.51 eV. The self-energy's off-diagonal terms, which let the bands mix, are from one more run on that mesh, and change the gap by −0.22 eV. An edge lies between the mesh's points, where the correction is interpolated. The numerical error is about ±0.25 eV, mostly from the basis. The basis's share of that error isn't measured for this crystal, but is taken as 40% of the correction, and at least 0.25 eV. That of the mixing isn't estimated, and is left out.", "An edge lies at a k-point that only the coarser mesh has, so the gap with bare exchange isn't given.", "Leaving out phonons usually makes so wide a gap wider than the real one, but G₀W₀ itself can fall short here, and the two errors then partly cancel: against measured gaps with the phonons' narrowing removed, G₀W₀ from r²SCAN (with an extrapolated basis) was 0.3 eV too narrow in MgO and 0.9 in LiF.", "Where r²SCAN mixes Lu's filled 4f levels into the valence top, the off-diagonal terms can undo part of that and raise the top, though no second code has checked by how much.", "The weights Z, the gaps between the same states and any remark on the bands' order are for the states before they mix.", "The compact f levels of Lu converge very slowly with the basis in GW, so where they form a band edge, the gap rests on the DFT code's correction for that basis, and may be off by a few tenths of an eV. Its accuracy isn't established for Lu, where the error may be larger.", "The quasiparticle equation is linearised, but for the off-diagonal terms' effect, which is the difference between its roots with and without them. The weights Z are from the runs without the basis correction.", "The DFT code gives the quasiparticle levels and their correction for the basis, and our own scripts extrapolate them in k-points and interpolate them onto a denser mesh of k-points.", "The remaining notes are on the crystal's structure and ground state.", "The crystal lies 9 meV per atom above another structure of this formula, a measured one (COD 8100597) in space group C2/m."]}, "run_times": {"this_property": ["G₀W₀@r²SCAN quasiparticle energies with their ground state (44 atoms, 8 k-points, 1,366 bands, 100 eV screening cutoff): 3.4 min on 16 vCPUs (AMD EPYC).", "G₀W₀@r²SCAN quasiparticle energies with their ground state (44 atoms, 18 k-points, 1,366 bands, 100 eV screening cutoff): 5.3 min on 60 vCPUs (Intel Xeon).", "r²SCAN single point with band energies, 2 runs (44 atoms, 16 k-points): 21 s (bands at 1 k-point) and 26 s (bands at 5 k-points) on 4 vCPUs (AMD EPYC).", "G₀W₀@r²SCAN quasiparticle energies without the basis correction, with their ground state (44 atoms, 18 k-points, 1,366 bands, 100 eV screening cutoff): 16 min on 4 vCPUs (Intel Xeon).", "G₀W₀@r²SCAN quasiparticle energies with the basis correction, with their ground state (44 atoms, 18 k-points, 955 bands, 100 eV screening cutoff): 13 min on 4 vCPUs (Intel Xeon).", "G₀W₀@r²SCAN quasiparticle energies with the basis correction and off-diagonal terms, with their ground state (44 atoms, 18 k-points, 955 bands, 100 eV screening cutoff): 33 min on 4 vCPUs (Intel Xeon).", "r²SCAN+SOC single point with band energies (44 atoms, 16 k-points, with a search for the band edges over many further k-points): 40 s on 16 vCPUs (AMD EPYC).", "Together these used 11 vCPU-hours."]}}